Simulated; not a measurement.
{"formula": "Ir3Si5", "space_group": "P2_1/c", "property": "point defect", "of": {"defect": "In on Si's site", "site": ["Si", "4e", 0.4473, 0.2197, 0.3066]}, "method": {"name": "DD-RSH-CAM supercell at one k-point, with the atoms held where r²SCAN left them after a search in PBEsol, and corrected for its size", "program": "VASP 6.6.1, with our DFT code for the band gap and the permittivities, and pydefect 0.10.1 for the correction", "known_error": "Four deep acceptors' levels were 0.4 to 1.2 eV deeper than measured."}, "notes": ["This method can miss carriers that trap themselves on low-spin Co in its oxides, so it may miss one on Ir here, and a shallow level may in truth be deep.", "Only the nearest neighbours are listed, so longer bonds may be left out.", "A shallow level's depth isn't the hybrid's own, since the model takes its mass and permittivity from the study in r²SCAN.", "The remaining notes are on the crystal's structure and ground state.", "In an intermetallic compound, boride, carbide or silicide of a transition metal, the gap in r²SCAN can be too wide as well as too narrow."], "caution": "Some of these results are doubtful; see the notes after them.", "values": {"host_band_gap_eV": 1.31, "stable_charges": [0, -1], "transition_levels": [{"charges": "0/-1", "above_valence_band_eV": 0.01, "below_conduction_band_eV": 1.3, "kind": "shallow acceptor"}]}, "structure": {"cell": {"a": 6.427, "b": 14.223, "c": 11.563, "beta": 116.51}, "sites": [["Ir", "4e", 0.0491, 0.2475, 0.2557], ["Ir", "4e", 0.0801, 0.5432, 0.2725], ["Ir", "4e", 0.2332, 0.6642, 0.9941], ["Ir", "4e", 0.236, 0.6662, 0.6329], ["Ir", "4e", 0.4283, 0.0983, 0.1111], ["Ir", "4e", 0.4324, 0.0933, 0.6033], ["Si", "4e", 0.0482, 0.1495, 0.0912], ["Si", "4e", 0.0732, 0.1573, 0.4316], ["Si", "4e", 0.1339, 0.1094, 0.6716], ["Si", "4e", 0.1387, 0.1133, 0.8912], ["Si", "4e", 0.2569, 0.5105, 0.924], ["Si", "4e", 0.2587, 0.5123, 0.7052], ["Si", "4e", 0.328, 0.5566, 0.165], ["Si", "4e", 0.3507, 0.5627, 0.5086], ["Si", "4e", 0.3827, 0.7482, 0.8562], ["Si", "4e", 0.4473, 0.2197, 0.3066]], "relaxed_in": "r²SCAN", "starting_structure": "a calculated one from the Materials Project"}, "ground_state": {"method": "r²SCAN", "program": "our DFT code", "energy_above_hull_meV_per_atom": 0, "magnetic_order": "none"}, "notes_on_the_results": {"notes": ["Charges from +1 to −1 were calculated, in a supercell of 128 atoms whose images lie 11.6 Å apart. There, at one mean-value k-point, away from Γ, VASP relaxed eight defect structures with PBEsol, and then, with r²SCAN, the best at each charge that the defect held. A relaxation stops, often at its first step in the second functional, once it is predicted to gain under 4 meV more in the first or 8 meV in the second, and that gain is counted. One that runs out of steps may have up to 50 meV left. The size correction (after Kumagai and Oba) uses a static permittivity of 29 to 33 by axis. Of three sites it is on the one that is lowest at a charge of −1, by 0.47 and 1.10 eV in PBEsol. Its other charges were started only there, and on another site its levels may differ. Of the ten sites that Si has, only three were calculated.", "VASP then ran DD-RSH-CAM on two of the defect's structures and on the perfect cell, with the atoms held. Those are the states that were stable in r²SCAN or might become so, and the hybrid hasn't tested any other charge. The valence-band top is the perfect cell's highest level, moved by r²SCAN's step from its k-point to the true top, and the gap of 1.3 eV is DD-RSH-CAM's by our DFT code. These values leave out spin–orbit coupling, which narrows the ground state's gap by 0.06 eV. DD-RSH-CAM's share of exact exchange falls from 100% at short range to 6% at long range, which is the inverse of the crystal's electronic permittivity, and is half way between at 0.3 Å. Where a band edge is made of d levels whose shell isn't full, DD-RSH-CAM's gap can be far too wide: by 1 to 3 eV in the monoxides from MnO to NiO (Liu et al., 2020, J. Phys.: Condens. Matter 32, 015502). In our tests it is 0.7 eV too wide in TiO₂, whose shell is empty, and in LiCoO₂, whose cobalt has no moment, it is 6.5 eV where HSE06 gives 4.2.", "As the Fermi level rises through the gap, the defect's charge goes from 0 to −1. (0/−1) is shallow: no deeper state of its hole was found, and a hydrogen-like model with a calculated band mass of 0.96 free-electron masses binds it by roughly 0.013 eV. No positive state was found to be stable in the gap.", "Counting from the valence-band top, the study from r²SCAN's energies, in HSE06's gap of 1.5 eV, has (0/−1) shallow, about 0.013 eV from the valence-band top by a hydrogen-like model.", "At a charge of −1, it has 4 Ir at 2.50 to 3.04 Å and 4 Si at 2.80 to 3.04 Å, where Si had 4 Ir at 2.39 to 2.80 Å and 4 Si at 2.60 to 3.10 Å.", "In DD-RSH-CAM some of the charge is in a band at a charge of 0, so that state is left out.", "These further numbers aren't settled. A state at a charge of 0 isn't counted, since some of the charge is in a band. If it is counted, then by DD-RSH-CAM's own states, at 0 and −1, (0/−1) lies 0.12 eV above the valence-band top. The energy of so spread a hole depends on the cell. At its one k-point, the perfect crystal's highest filled level lies 0.09 eV below the valence-band top, and the hole gains up to 0.09 eV by exchange with itself."]}, "run_times": {"this_property": ["Our DFT code, r²SCAN DFPT permittivity and Born charges with their ground state (64 atoms, 36 k-points, further k-points of its own for the field's response): 6.7 min on 16 vCPUs (AMD EPYC).", "Our DFT code, RPA@r²SCAN dielectric matrix at one q-point with its ground state (64 atoms, 2 k-points, 3,946 empty bands, 100 eV screening cutoff): 11 min on 16 vCPUs (AMD EPYC).", "Our DFT code, DD-RSH-CAM single point (64 atoms, 6 k-points): 4.6 min on 32 vCPUs (AMD EPYC).", "Our DFT code, DD-RSH-CAM's screened stand-in single point with band energies (64 atoms, 6 k-points, bands at 3 k-points): 6.0 min on 32 vCPUs (AMD EPYC).", "Our DFT code, r²SCAN single point (64 atoms, 12 k-points): 14 s on 16 vCPUs (AMD EPYC).", "Our DFT code, HSE06 single point with band energies (64 atoms, 6 k-points, bands at 3 k-points): 5.0 min on 32 vCPUs (AMD EPYC).", "Our DFT code, r²SCAN single point with band energies (64 atoms, 24 k-points, bands at 4 k-points): 25 s on 16 vCPUs (AMD EPYC).", "Our DFT code, r²SCAN DFPT Γ-point phonons, permittivity and Born charges with their ground state (64 atoms, 36 k-points, further k-points of its own for the field's response): 37 min on 16 vCPUs (AMD EPYC).", "pydefect, finite-size charge corrections, 8 runs: 2 to 3 s each on 4 vCPUs, summing to 17 s.", "Its runs, timed or not, include those on the perfect crystal, and the semilocal search for the defect's structures."]}}